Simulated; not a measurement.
{"material": "amorphous Ge₃₁As₂₆S₂₃Se₂₀", "family": "selector and phase-change alloys", "design": {"base": "As", "second": "Ge", "second_percent": 31, "third": "S", "third_percent": 23, "fourth": "Se", "fourth_percent": 20}, "nominal_atomic_percent": {"As": 26.0, "Ge": 31.0, "S": 23.0, "Se": 20.0}, "method": "A learned potential (a NEP) cooled 6 melts of about 100 atoms (starting temperature 1200 K) at 0.7 K/ps, under 0.3 GPa, and another, PET-MAD, annealed them. r²SCAN+rVV10 then relaxed each glass's atoms and volume at 0 K. The melts were cooled under a load, which was chosen to bring six trial glasses near their measured densities. So fast a quench leaves more disorder than a real glass has, and the composition may really crystallise or unmix. VASP then calculated the cells in r²SCAN+rVV10 at one k-point, without spin. A cell counts as relaxed if no force is over 0.15 eV/Å. A learned potential proposes how the ions follow a strain or a field, and directions in which it slides are pinned. That can leave one cell's modulus a fifth too high. The moduli are Voigt's averages, an upper bound. Neighbours are counted within 0.4 Å of the sum of their covalent radii but not across four-membered rings, and their means are over the atoms. The mean bond length averages each kind of bond's median. The formation energy is from the elements' crystals and molecules, whose runs had their own cutoff and k-meshes, with no correction. The electrons' responses are plain r²SCAN's. The spectrum is of independent electrons on a finer mesh, with the empty bands raised by HSE06's shift. Tauc's line is fitted where α is 100,000 to 400,000 per cm. The index is at 1550 nm, from that spectrum alone. The index leaves out the defects' absorption, below the Tauc gap or under 0.25 eV in r²SCAN. A nearly gapless cell's index can be a fifth from the others'.", "check_against_measurements": {"summary": "Against measurements on chalcogenide films and glasses, this method's mean error, and its root-mean-square error in a change, were: density 3% low and 4% (32 cases, and 1 with no value); Young's modulus 14% low and 20% (32 cases); index 7% high and 11% (18 cases); dielectric constant κ 4% high and 24% (8 cases, and 2 with no value); Tauc gap 22% low and 29% (27 cases). Over amorphous materials of all sorts, they were 1% high and 2% for 50 bond lengths, and 1% high and 13% for 53 coordination numbers. Between like materials the Tauc gap did no better than predicting no change. There were too few cases to judge dielectric constant κ. No formation energy or thermal conductivity was compared.", "properties": {"density": {"bar": "met", "least_change_taken_as_resolved": "10%"}, "Young's modulus": {"bar": "missed, with an error in a change of 20%, against a bar of 13% and 44% for predicting no change", "least_change_taken_as_resolved": "22%"}, "refractive index": {"bar": "missed, with an error in a change of 11%, against a bar of 3.5% and 22% for predicting no change", "least_change_taken_as_resolved": "13%"}, "mean bond length": {"bar": "missed, with an error in a change of 2.7% among films, against a bar of 2% and 22% for predicting no change", "least_change_taken_as_resolved": "4%"}, "mean coordination number": {"bar": "missed, with an error in a change of 13% (15% among films), against a bar of 10% and 69% for predicting no change", "least_change_taken_as_resolved": "17%"}}, "failed": {"Tauc gap, between like materials": "an error in a change of 29%, against a bar of 9% and 24% for predicting no change"}}, "remarks": ["Tauc's line is fitted to the cells' mean r²SCAN spectrum of independent electrons, raised by that much, where α is 100,000 to 400,000 cm⁻¹."], "density_g_per_cm3": {"mean": 4.099, "standard_error": 0.041, "cells": 6}, "youngs_modulus_gpa": {"mean": 27.99, "standard_error": 1.599, "cells": 6}, "refractive_index": {"mean": 3.06, "standard_error": 0.067, "cells": 4}, "static_dielectric_constant": {"mean": 12.215, "standard_error": 1.139, "cells": 3}, "tauc_gap_ev": {"mean": 1.072, "standard_error": 0.066, "cells": 4}, "mean_coordination": {"mean": 2.863, "standard_error": 0.011, "cells": 6}, "mean_bond_length_angstrom": {"mean": 2.385, "standard_error": 0.001, "cells": 6}, "formation_energy_ev_per_atom": {"mean": -0.105, "standard_error": 0.002, "cells": 6}, "reuss_lower_bound_on_youngs_modulus_gpa": 25.659, "neighbours": {"As": {"As": {"number": 1.603, "median_distance_angstrom": 2.489}, "Ge": {"number": 1.038, "median_distance_angstrom": 2.485}, "S": {"number": 0.141, "median_distance_angstrom": 2.259}, "Se": {"number": 0.269, "median_distance_angstrom": 2.412}}, "Ge": {"As": {"number": 0.871, "median_distance_angstrom": 2.485}, "Ge": {"number": 0.333, "median_distance_angstrom": 2.518}, "S": {"number": 1.435, "median_distance_angstrom": 2.257}, "Se": {"number": 1.129, "median_distance_angstrom": 2.398}}, "S": {"As": {"number": 0.159, "median_distance_angstrom": 2.259}, "Ge": {"number": 1.935, "median_distance_angstrom": 2.257}}, "Se": {"As": {"number": 0.35, "median_distance_angstrom": 2.412}, "Ge": {"number": 1.75, "median_distance_angstrom": 2.398}}}, "spectrum": {"note": "Near and below the gap it includes the defect states that so fast a quench leaves.", "photon_energy_ev": [0.1, 0.6, 1.1, 1.6, 2.1, 2.6, 3.1, 3.6, 4.1], "epsilon_2": [0.0, 0.001, 0.518, 2.09, 4.11, 5.743, 7.224, 8.352, 9.144]}, "notes_on_the_results": {"remarks": ["Cell 1 gave no response to a field. Its Born charges missed their sum rule by over 0.1 e an atom, as a stalled run's can, and it is left out.", "HSE06's highest filled and lowest empty levels at Γ, which may be a defect's, lie 1.05, 1.28, 1.18, 0.77 eV apart in the cells. It puts the six levels on each side of the gap 0.43 eV further apart, on average, than r²SCAN does.", "The cells' own indices are 3.114, 3.007, 2.900, 3.210, and those cells' mean density is 4.119 g/cm³."]}, "run_times": ["melt and quench on a learned NEP in LAMMPS, and an anneal on PET-MAD-S 1.6, 6 runs (100 atoms): 1,226 to 1,276 s each on 4 vCPUs (AMD EPYC).", "r²SCAN+rVV10 relaxation in VASP, 6 runs (100 atoms): 241 to 995 s each on 16 vCPUs (AMD EPYC, Intel Xeon).", "r²SCAN response to a field in VASP, 4 runs (100 atoms): 1,120 to 2,297 s each on 16 vCPUs (AMD EPYC, Intel Xeon).", "r²SCAN+rVV10 elastic constants in VASP, 6 runs (100 atoms): 672 to 1,538 s each on 16 vCPUs (AMD EPYC, Intel Xeon).", "HSE06 levels in VASP, 4 runs (100 atoms): 131 to 169 s each on 16 vCPUs (AMD EPYC, Intel Xeon).", "r²SCAN optical spectrum in VASP, 4 runs (100 atoms): 347 to 675 s each on 16 vCPUs (AMD EPYC, Intel Xeon).", "r²SCAN+rVV10 force constants in VASP, 3 runs (100 atoms): 363 to 948 s each on 16 vCPUs (AMD EPYC, Intel Xeon)."]}